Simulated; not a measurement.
{"formula": "Na3In3VCl8", "space_group": "R-3m", "property": "effective masses", "method": {"name": "r²SCAN+U+rVV10 without spin–orbit coupling or phonons, as the bare bands' conductivity masses, averaged over each edge's carriers at 300 K", "program": "The DFT code and BoltzTraP2 26.3.1"}, "notes": ["A carrier's mass is the harmonic mean over directions.", "The distance to the next band is the least at one k-point, among the states within 0.1 eV of the edge.", "A density-of-states mass is that of one band with both spins which would hold as many carriers.", "Spin–orbit coupling on its heavy atoms can change the masses markedly.", "The moments are held in their order, which a real crystal may have lost at 300 K. Another order, even of nearly the same energy, can halve or double a heavy mass.", "These masses can depend strongly on the U, and with the same U two codes differed by a quarter in one of our tests. Real carriers in such a crystal may hop as small polarons, which are left out.", "Coordinates of k are in the reciprocal axes of the conventional cell.", "The remaining notes are on the crystal's structure and ground state.", "In our tests on five chlorides and bromides, the gap in r²SCAN with a U was up to 1.5 eV too narrow.", "r²SCAN+U+rVV10 can choose the wrong magnetic order, or give one to a crystal that really has none."], "caution": "Some of these results are doubtful; see the notes after them.", "structure": {"cell": {"a": 7.898, "c": 22.255}, "sites": [["Na", "9d", 0.5, 0, 0.5], ["In", "9e", 0.5, 0, 0], ["V", "3b", 0, 0, 0.5], ["Cl", "6c", 0, 0, 0.236], ["Cl", "18h", 0.1522, 0.8478, 0.5646]], "relaxed_in": "r²SCAN+U+rVV10 (U = 1 eV on V)", "starting_structure": "a calculated one from the Alexandria database"}, "values": {"electron_mass_mₑ": 0.63, "electron_masses_by_direction_mₑ": {"in the ab plane": 0.58, "along c": 0.77}, "electron_density_of_states_mass_mₑ": 0.54, "effective_density_of_conduction_states_at_300_K_per_cm3": 1e+19, "conduction_bottom_at": "Γ", "distance_to_the_next_conduction_band_of_its_spin_eV": 0.54, "distance_to_the_conduction_bottom_of_the_other_spin_eV": 0.01, "hole_mass_mₑ": 4.4, "hole_masses_by_direction_mₑ": {"in the ab plane": 7.0, "along c": 2.5}, "hole_density_of_states_mass_mₑ": 9.0, "effective_density_of_valence_states_at_300_K_per_cm3": 6.8e+20, "valence_top_at": "near k = (0.3, 0.3, 0)", "distance_to_the_next_valence_band_of_its_spin_eV": 0.0, "distance_to_the_valence_top_of_the_other_spin_eV": 0.94}, "ground_state": {"method": "r²SCAN+U+rVV10", "program": "dft", "energy_above_hull_meV_per_atom": 54, "magnetic_order": "ferromagnetic", "kind_of_order_is_decided_in_this_method": false}, "notes_on_the_results": {"notes": ["The remaining notes are on the crystal's structure and ground state.", "The magnetic order is undecided, since the lowest states are too close to rank with confidence. The spins lie 7.9 Å or more apart and hardly couple, so they would be paramagnetic at all but the lowest temperatures."], "on_the_method": {"known_error": "We have no test on magnets or on bands as narrow as its holes', whose masses depend strongly on the functional and the U, and whose real carriers often hop as small polarons."}}, "run_times": {"this_property": ["r²SCAN+U+rVV10 single point with band energies, 6 runs (15 atoms, 128 k-points, spin-polarised): from 11 s (bands at 1 k-point) to 68 s (bands at 320 k-points) on 16 vCPUs (Intel Xeon), summing to 3.6 min.", "BoltzTraP2, band interpolation and Boltzmann transport (15 atoms, 5 bands, 392 irreducible k-points): 4 s on 4 vCPUs (Intel Xeon).", "Together these used 57 vCPU-minutes."]}}